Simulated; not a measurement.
{"material": "Im-3m Cr(110) on F-43m CdS(110)", "family": "metals on semiconductors and insulators", "design": {"substrate": "CdS F-43m", "film": "Cr", "fit": 1}, "method": "One abrupt interface between two stoichiometric slabs in vacuum, at 0 K, with the film strained to the substrate. Indices are on the axes of each space group's standard setting. Each crystal was relaxed beforehand in r²SCAN+rVV10 in VASP. The learned potential PET-MAD ranked its faces and endings, and with D3 chose the arrangement, and but for magnetic metals and some other magnets set the film's thinning and inner displacements and each slab's far face, which DFT holds as they are. r²SCAN+rVV10 in our DFT code (PAW, 480 eV, dipole correction) relaxed up to 6 Å on each side of the interface, and the same atoms of each slab alone, for up to three pairs of endings. The values are those of the pair with the highest work of separation less the cost of its two cuts, which is the potential's less what the bare slabs gain in DFT. Band edges are those of the unstrained bulk crystals in HSE06, plus any spin–orbit shift from r²SCAN in VASP, lined up by the atoms' potentials in each slab's middle, and followed to the interface along any field there.", "check_against_measurements": {"summary": "The barriers were compared with published measurements on 249 pairs, whatever face was measured and with a pair's two barriers related by its measured gap, and were 0.45 eV off for electrons and 0.53 for holes (root mean square), with the largest misses on wide gaps. Their differences between two substrates under one metal beat predicting none, though for electrons only narrowly without the gaps of over 5 eV, but those between two metals on one substrate didn't: they were 0.44 eV off against 0.38, though 70% of those measured at 0.2 eV or more had the right sign. The works were compared with those of 62 pairs, mostly from liquid drops on ceramics or glass and then raised by 28% (the median by which the solid metals' calculated surface energies exceed their liquids' measured surface tensions), and were 0.76 J/m² too high on average, most of all on nitrides, SiC and diamond, and their differences were worse than predicting none (1.04 against 0.54 J/m²). The dipole is unchecked. Where two metals' barriers were calculated to differ by 0.65 eV or more, the measured difference was typically a third of that, so a ranking of metals is the calculation's, and may not hold in real contacts. The 25 electron barriers that were calculated at 0.6 eV or less, with 1.5 eV or more for holes, were 0.5 eV too low on average. About a fifth of the library was added after this comparison: most of its magnets, ordered alloys and semimetals, every crystal of over 24 atoms, and those with Pr, Nd or a noble gas. Eleven electron barriers with those metals, seven of them Cr's, were then 0.77 eV off, or 0.43 without Cr on BN, which was 2.2 eV too low. Three more were stopped unfinished.", "properties": {"electron barrier": {"bar": "missed, with an error in a change of substrate of 0.63 eV, against a bar of 0.40 and 1.31 for predicting no change", "least_change_taken_as_resolved": "0.65 eV"}, "hole barrier": {"bar": "missed, with an error in a change of substrate of 0.80 eV, against a bar of 0.40 and 1.71 for predicting no change", "least_change_taken_as_resolved": "0.8 eV"}}, "failed": {"a barrier's change between two metals on one substrate": "an error of 0.44 eV, against a bar of 0.40 and 0.38 for predicting no change", "work of separation": "an error in a change of 1.04 J/m², against a bar of 0.45 and 0.54 for predicting no change"}}, "known_limit": "Against measurements of liquid metals on crystals with a gap, this method's works of separation did worse than predicting no change. They are those of ideal, clean faces, and can be many times the measured ones, above all on diamond, SiC and nitrides. Our DFT code often warns that a k-mesh, which is shifted off Γ, lacks the crystal's symmetry. For 107 bulk crystals with that warning, the HSE06 gaps were within 0.1 eV of VASP's. Its effect on the slabs is untested.", "warnings": ["r²SCAN makes chromium's moments several times too large, and its real order is a spin-density wave, so these values needn't be real chromium's.", "Chromium's calculated lattice constant is 2.3% over the measured one, so the strains aren't real chromium's.", "Nothing tests how far the two crystals would react in time, or whether this interface could be grown. Other faces, endings or oxygen contents can give very different values."], "caution": "Some of these results are doubtful; see the notes after them.", "substrate": {"formula": "CdS", "space_group": "F-43m", "lattice_lengths_A": [5.862, 5.862, 5.862], "face": "(110)", "cells_in_the_ending": 1, "outer_planes_before_relaxing": "CdS, CdS at 2.1 Å", "on_the_relaxed_bare_face": "each element's outermost atom lies at a depth of 0.0 Å for S and 0.7 Å for Cd", "hse06_gap_eV": 2.11, "r2scan_rvv10_gap_without_spin_orbit_coupling_eV": 1.5, "spin_orbit_coupling_included": true, "bare_ionisation_energy_eV": 6.69, "bare_electron_affinity_eV": 4.58}, "film": {"formula": "Cr", "space_group": "Im-3m", "lattice_lengths_A": [2.951, 2.951, 2.951], "face": "(110)", "cells_in_the_ending": 1, "outer_planes_before_relaxing": "Cr₂, Cr₂ at 2.1 Å", "space_group_note": "The group is that without the spins. The cell was relaxed in a magnetic order of lower symmetry.", "note": "The lattice lengths are the unstrained crystal's, and the bare levels the strained film's.", "bare_work_function_eV": 4.85}, "fit": "2 cells of Cr(110) on 1 of CdS(110), with [1-10] along [1-10], in 24.3 Å² and 46 atoms; the film is strained by −0.7% and −0.7% in the plane and +0.7% along its normal", "values": {"electron_barrier_eV": -0.26, "hole_barrier_eV": 2.37, "work_of_separation_J_per_m2": 2.2, "shortest_distance_across_A": 2.38, "interface_dipole_eV": 0.53}, "standard_errors": {"electron_barrier_eV": 0.26, "hole_barrier_eV": 0.26, "interface_dipole_eV": 0.26}, "definitions": {"electron_barrier_eV": "The substrate's conduction edge less the Fermi level.", "hole_barrier_eV": "The Fermi level less the substrate's valence edge.", "work_of_separation_J_per_m2": "The energy to part the interface into two relaxed slabs, with the film still strained.", "shortest_distance_across_A": "The shortest distance between an atom of the substrate and one of the film.", "interface_dipole_eV": "How far joining raises the film's levels against the substrate's, from where a common vacuum level puts them.", "standard_errors": "Rough allowances for tied endings, a field in a slab, charge in r²SCAN's bands or a semimetal's gap on the k-mesh. They aren't statistical, and leave out the method's own error."}, "search": ["the learned potential PET-MAD, with D3's dispersion, relaxed 32 placings, and has a work of separation of 2.68 J/m² for this one", "CdS ends, before relaxing and in one cell of its face, in CdS, CdS at 2.1 Å", "Cr ends, before relaxing and in one cell of its face, in Cr₂, Cr₂ at 2.1 Å", "the potential has no spin, and was given V in place of Cr", "in the search, magnetic Cr kept its bulk's structure throughout"], "other_endings": [], "bonding": "shortest distance across 2.38 Å (Cr–S, the film's atom first); contacts within 1.17 times their covalent radii and 0.7 Å of both atoms' shortest: Cr–S 12.3 per nm² at 2.38–2.39 Å, Cr–Cd 12.3 per nm² at 2.70–2.79 Å", "magnetism": ["bulk Cr is antiferromagnetic, with 2.7 µB on Cr, which came lowest from 3 collinear starts in VASP's r²SCAN before it was relaxed, by 293 meV for each magnetic atom; longer and non-collinear orders weren't tried, and the real crystal's may differ", "in our DFT code's spheres, which differ from VASP's, its magnetic atoms nearest the interface have 2.5 to 2.8 µB on Cr, against 3.0 µB on Cr at the bare face; inside the slab they have 2.4 to 2.5 µB on Cr", "Cr's cells are counted as magnetic ones, and its slab's moments needn't cancel", "with spins started as in the bulk, the joined cell has −0.3 µB, and its parts 0.0"], "moments_of_the_structures_atoms_bohr_magnetons": [-0.0, -0.0, -0.0, -0.0, -0.0, 0.0, -0.0, 0.0, 0.0, 0.0, 0.0, 0.0, 0.0, 0.0, 0.0, 0.0, 0.0, 0.0, 0.01, -0.01, -0.01, -0.02, 2.97, -2.98, 2.5, -2.5, 2.46, -2.46, 2.44, -2.45, 2.45, -2.41, 2.61, -2.84, 2.97, -2.98, 2.5, -2.5, 2.46, -2.45, 2.44, -2.43, 2.45, -2.37, 2.54, -2.57], "structure": {"cell_A": [[4.145, 0.0, 0.0], [0.0, 5.862, 0.0], [0.0, 0.0, 48.0]], "symbols": "Cd S Cd S Cd S Cd S Cd S Cd S Cd S Cd S Cd S Cd S Cd S Cr Cr Cr Cr Cr Cr Cr Cr Cr Cr Cr Cr Cr Cr Cr Cr Cr Cr Cr Cr Cr Cr Cr Cr", "substrate_atoms": 22, "positions_from_the_learned_potential_A": [[0.01, 0.44, 7.83], [2.08, 1.59, 7.19], [2.08, 2.96, 9.28], [0.01, 4.42, 9.45], [0.0, 0.05, 11.52], [2.08, 1.51, 11.42], [2.07, 2.93, 13.53], [0.0, 4.4, 13.53], [0.0, 0.0, 15.6], [2.07, 1.47, 15.6], [2.07, 2.93, 17.67], [0.0, 4.4, 17.67], [0.0, 0.0, 19.75], [2.07, 1.47, 19.75], [2.07, 2.93, 21.82], [0.0, 4.4, 21.82], [0.01, 0.06, 23.8], [2.08, 1.5, 23.94], [2.05, 2.95, 25.97], [4.11, 4.42, 25.84], [0.67, 5.39, 28.01], [1.58, 2.38, 28.54], [3.27, 3.84, 40.81], [1.19, 5.31, 40.81], [1.19, 3.84, 38.71], [3.27, 5.31, 38.71], [3.27, 3.84, 36.61], [1.19, 5.31, 36.61], [1.19, 3.84, 34.51], [3.27, 5.31, 34.51], [3.27, 3.84, 32.41], [1.19, 5.31, 32.41], [1.19, 3.84, 30.3], [3.27, 5.31, 30.3], [3.27, 0.91, 40.81], [1.19, 2.38, 40.81], [1.19, 0.91, 38.71], [3.27, 2.38, 38.71], [3.27, 0.91, 36.61], [1.19, 2.38, 36.61], [1.19, 0.91, 34.51], [3.27, 2.38, 34.51], [3.27, 0.91, 32.41], [1.19, 2.38, 32.41], [1.19, 0.91, 30.3], [3.27, 2.38, 30.3]], "relaxed_positions_A": [[0.01, 0.44, 7.83], [2.08, 1.59, 7.19], [2.08, 2.96, 9.28], [0.01, 4.42, 9.45], [0.0, 0.05, 11.52], [2.08, 1.51, 11.42], [2.07, 2.93, 13.53], [0.0, 4.4, 13.53], [0.0, 0.0, 15.6], [2.07, 1.47, 15.6], [2.07, 2.93, 17.67], [0.0, 4.4, 17.67], [0.0, 0.0, 19.75], [2.07, 1.47, 19.75], [2.07, 2.93, 21.82], [0.0, 4.4, 21.82], [0.02, 0.06, 23.82], [2.09, 1.5, 23.93], [2.08, 2.96, 26.0], [4.15, 4.44, 25.86], [0.56, 5.38, 28.09], [1.61, 2.36, 28.51], [3.28, 3.84, 40.79], [1.2, 5.31, 40.79], [1.2, 3.84, 38.69], [3.28, 5.31, 38.69], [3.28, 3.84, 36.58], [1.2, 5.31, 36.58], [1.2, 3.84, 34.49], [3.27, 5.31, 34.5], [3.27, 3.84, 32.4], [1.19, 5.31, 32.42], [1.18, 3.84, 30.33], [3.22, 5.31, 30.37], [3.28, 0.91, 40.79], [1.2, 2.38, 40.79], [1.2, 0.91, 38.69], [3.28, 2.38, 38.69], [3.28, 0.91, 36.58], [1.2, 2.38, 36.58], [1.2, 0.91, 34.49], [3.27, 2.38, 34.49], [3.27, 0.91, 32.4], [1.2, 2.38, 32.39], [1.17, 0.9, 30.33], [3.29, 2.38, 30.21]], "largest_force_eV_per_A": 0.078}, "notes_on_the_results": {"warnings": ["The Fermi level has reached r²SCAN's own conduction band, whose carriers hold it back, so the barriers are less sure. The edges are read just behind the relaxed atoms.", "A negative barrier's size isn't reliable, since the edges were corrected after the charge had settled, and the k-mesh misses the band's extremum. It means that there is little or no barrier, and that the other is about the gap."]}, "run_times": ["structure search with the learned potential PET-MAD and D3 (46 atoms): 75 s on 16 vCPUs (AMD EPYC).", "r²SCAN+rVV10 potentials and edges of a bulk crystal in our DFT code (2 atoms): 13 s on 16 vCPUs (Intel Xeon).", "HSE06 band edges of a bulk crystal in our DFT code (2 atoms): 7 s on 16 vCPUs (Intel Xeon).", "r²SCAN+rVV10 relaxation of a slab in our DFT code, 3 runs (22 to 46 atoms): 25 to 244 s each on 16 vCPUs (AMD EPYC, Intel Xeon).", "r²SCAN+rVV10 single point of a slab in our DFT code, 3 runs (22 to 46 atoms): 24 to 276 s each on 16 vCPUs (AMD EPYC)."]}